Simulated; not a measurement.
{"formula": "Ba4Po3O10", "space_group": "I4/mmm", "property": "band gap", "method": {"name": "HSE06, without phonons or spin–orbit coupling, but for the values that name the coupling", "program": "dft", "known_error": "In our tests on 27 semiconductors to which it gave under 1 eV, HSE06 missed the measured gap by 0.2 eV on average."}, "notes": ["The change that spin–orbit coupling makes to the gap is from HSE06 made self-consistent with it.", "In our tests on 16 gaps under 4 eV, HSE06 with the coupling was 0.2 eV narrower than measured on average, and it can be 1 eV narrower in an ionic crystal.", "Coordinates of k are in the reciprocal axes of the conventional cell.", "The remaining notes are on the crystal's structure and ground state.", "Nearly all the compounds of Po from which the hull is built are copies of like elements' compounds, so a missing competing phase is likelier than usual."], "caution": "Some of these results are doubtful; see the notes after them.", "values": {"band_gap_eV": 0.27, "gap_type": "direct", "valence_top_at": "zone-boundary point k = (0.5, 0.5, 0)", "conduction_bottom_at": "zone-boundary point k = (0.5, 0.5, 0)", "least_direct_gap_eV": 0.27, "band_gap_with_spin_orbit_eV": 0.0}, "structure": {"cell": {"a": 4.418, "c": 31.135}, "sites": [["Ba", "4e", 0, 0, 0.2956], ["Ba", "4e", 0, 0, 0.4304], ["Po", "2a", 0, 0, 0], ["Po", "4e", 0, 0, 0.1437], ["O", "4c", 0, 0.5, 0], ["O", "4e", 0, 0, 0.0709], ["O", "4e", 0, 0, 0.2142], ["O", "8g", 0, 0.5, 0.1432]], "relaxed_in": "r²SCAN", "starting_structure": "a guess, made by putting other elements into another crystal's structure, with its cell estimated from like compounds, by learned potentials and a fit to DFT's volumes"}, "ground_state": {"method": "r²SCAN", "program": "dft", "energy_above_hull_meV_per_atom": 16, "band_gap_eV": 0.0, "band_gap_with_spin_orbit_eV": 0.0, "magnetic_order": "none"}, "notes_on_the_results": {"notes": ["With the coupling, any gap is under 0.05 eV.", "The remaining notes are on the crystal's structure and ground state.", "The ground state's bands, in r²SCAN, touch or overlap only slightly, and that functional can close a real gap."]}, "run_times": {"this_property": ["HSE06 single point with band energies, 16 runs (17 atoms): from 10 s (25 k-points, bands at 2 k-points) to 1.9 min (49 k-points, bands at 7 k-points) on 16 vCPUs, summing to 12 min.", "HSE06+SOC single point with band energies (17 atoms, 49 k-points, bands at 1 k-point): 11 min on 32 vCPUs (Intel Xeon).", "Together these used 9.1 vCPU-hours."]}}